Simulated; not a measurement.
{"formula": "Fe3In2S2", "space_group": "R-3m", "property": "optical response and colour of a metal", "method": {"name": "r²SCAN", "program": "dft", "known_error": "In our tests on 21 metals, its reflectance near 633 nm missed the measured one by 4 percentage points in the median, but by 19 to 28 in copper, TiN and AuAl₂, and in an earlier test by 38 in VN."}, "notes": ["The spectrum is that of independent particles, without local fields or spin–orbit coupling. The free electrons' damping isn't calculated, but taken as 0.1 eV. The transitions between bands are smeared by 0.1 eV, and their lifetimes, which would smooth peaks and dips, are left out.", "A reflectance is a flat surface's at normal incidence, and the colour is that of its mirror reflection in daylight. They and ε are means over polarisations. The film is free-standing and has that mean ε, and the sunlight is AM1.5G. The sphere is far smaller than the wavelength, and a value for a range is a mean over photon energy.", "These are the figures of the magnetic order that is given, and can change much with that order. The plasma energy and colour can be far off if the moments are false.", "The lowest plasmon is taken as the first energy at which ε₁ rises through zero with an ε₂ under 2, or under 5 if that zero is sharp. The strongest peak of energy loss can lie far higher. Over 8 eV ε₁ often grazes zero, so the plasmon can be many eV wide, and another zero could have counted. Its energy hasn't been tested against measurement.", "The remaining notes are on the crystal's structure and ground state.", "r²SCAN can give a metal moments that are too large, or that the real one lacks, and can choose the wrong order.", "r²SCAN puts the magnetic metals Cr, Fe and Co too low in energy beside many of their compounds, so this crystal's energy above the hull may be too high."], "values": {"unscreened_plasma_energy_of_free_electrons_eV": 3.49, "least_unscreened_plasma_energy_over_polarisations_eV": 2.48, "polarisation_of_plasmon_and_onset": "across c", "lowest_plasmon_eV": 15.44, "interband_onset_eV": null, "reflectance_percent": {"450 nm": 40, "550 nm": 44, "633 nm": 45, "650 nm": 46}, "permittivity_at_633_nm": {"ε1": 1.6, "ε2": 12}, "interband_ε2": {"0.5 eV": 35, "0.75 eV": 36, "1 eV": 26, "1.25 eV": 22, "1.5 eV": 15, "2 eV": 12, "3 eV": 7.9, "5 eV": 6.8}, "colour_CIELAB": {"L*": 71, "a*": 3, "b*": 5, "C*": 6}, "sunlight_absorbed_by_an_opaque_piece_percent": 51, "daylight_through_a_10_nm_film_percent": 38, "width_of_hyperbolic_range_eV": 0.0, "absorption_of_a_small_sphere_in_water_um2_per_um3": {"400 to 700 nm": 18, "700 to 1350 nm": 6.8}, "mean_interband_ε2_from_800_to_2500_nm": 27}, "structure": {"cell": {"a": 5.392, "c": 14.25}, "sites": [["Fe", "9d", 0.5, 0, 0.5], ["In", "3a", 0, 0, 0], ["In", "3b", 0, 0, 0.5], ["S", "6c", 0, 0, 0.2799]], "relaxed_in": "r²SCAN", "starting_structure": "a calculated one from the Alexandria database"}, "ground_state": {"method": "r²SCAN", "program": "dft", "energy_above_hull_meV_per_atom": 145, "magnetic_order": "ferromagnetic"}, "notes_on_the_results": {"notes": ["The free electrons' plasma energy is 3.49 eV (3.9 across c and 2.5 along c). The plasmon is given for light polarised across c, where the crystal conducts best. That polarisation's ε₁ first rises through zero at 2.42 eV, but with an ε₂ of 11 that is too damped to count as a plasmon. The lowest zero that is sharp, or has little loss, is the plasmon at 15.44 eV.", "Up to 8 eV, the mean ε₂ of the transitions between bands has a local peak of 13 at 3.9 eV. For light polarised across c, the ε₂ of the transitions between bands is already over 1 at 0.3 eV, the lowest energy that is looked at, so no onset is given. A clear window, in which it stays under 1 just above the plasmon, is looked for only where the plasmon lies under 5 eV.", "At 633 nm, by axis, ε is −1.6 + 13i across c and 7.9 + 9.6i along c. Depending on the polarisation, it reflects 50% across c and 36% along c, a contrast of 14 points.", "The absorption of a small sphere of it in water has no strong, clear peak between 0.5 and 5 eV, but rises to 67 μm² per μm³ by 5 eV. The sphere's plasmon needs ε₁ near −3.5 and a small ε₂.", "From 0.49 eV to 2.42 eV, ε₁ is negative for one polarisation and positive for another, and that is the widest of several such stretches. But to count as hyperbolic it has to be larger in size than ε₂ in both, and no such range is 0.05 eV wide. Within that stretch it comes nearest at 1.40 eV, where ε is −8.5 + 22i across c and 5.5 + 9.1i along c."]}, "run_times": {"this_property": ["r²SCAN single point with independent-particle optics (7 atoms, 800 k-points, 100 bands, k·p interpolation between the k-points, spin-polarised): 2.8 min on 4 vCPUs (AMD EPYC)."]}}